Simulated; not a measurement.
{"fragment": "CH3CHC(C)O", "formula": "C4H4O", "face": "Mo(321)", "about": "Part of a network of reactions for the thermal atomic layer deposition of Mo on itself. The slab was cut from the crystal at rev-vdW-DF2's lattice (a = 3.149 Å), and is 8.2 Å thick, with its lowest 45% of atoms held. It has narrow (110) terraces, between close-packed steps. In rev-vdW-DF2's tests of this slab with Cl, CO and an adatom, a finer k-mesh than the energies' moved an energy of adsorption by up to 0.02 eV (0.9%), a wider cell (where the site was the same) by 0.010 eV (0.5%), and more held layers by 0.007 eV (0.4%), where the percentages are of those energies' mean size.", "method": "Plane-wave PAW DFT. rev-vdW-DF2 made the structures and vibrations, from starts that learned potentials proposed, and r²SCAN+rVV10, optB88-vdW and RPBE are single points on those structures. optB88-vdW is close kin to rev-vdW-DF2, so their agreement shows little, and RPBE has no dispersion, so it binds large fragments too weakly. A star marks what is adsorbed. Each fragment is alone in its cell on a clean face, where a film that grows is crowded and rough. Energies are electronic, with no zero-point energy unless they say so. The slab is Mo66, with its lowest 30 atoms held, in a cell of 1.11 nm² by 25 Å, with a dipole correction. Its k-mesh is 2×2 shifted for structures and 3×3 for energies, which are extrapolated from a Gaussian smearing of 0.2 eV. Each energy had a search for lower electronic states. rev-vdW-DF2's also tested for a magnet, and the other methods have spin only where it found one. Free molecules and solids were relaxed in rev-vdW-DF2 too, in cells and meshes of their own, and each method has one cutoff for them and the slab. Atoms count as bonded within 1.22 times the sum of their covalent radii plus 0.1 Å, and hollows of different stacking aren't told apart. Wavenumbers are with the slab held still, so by the reduced mass the stretch of a bond to one of its atoms is too low, by up to about half where that atom is much the lighter.", "search": "The learned potential PET-MAD relaxed 112 starts, which were made by docking it at random sites. It then tried 96 changes to the lowest. Another learned potential relaxed 144 more starts. DFT relaxed 5 of the proposed structures.", "known_errors": ["Against 9 binding energies of H, O and small molecules on Ru, Rh and Ir, derived from measurements, the mean absolute error was 0.33 eV (29% of the mean size) in rev-vdW-DF2, 0.49 (43%) in r²SCAN+rVV10, 0.33 (29%) in optB88-vdW and 0.29 (25%) in RPBE. In rev-vdW-DF2, all of them were too strong. RPBE's error is mostly that of NH₃ and two alkanes, which it binds too weakly or not at all. In rev-vdW-DF2, 7 differences between them of over 0.2 eV (0.61 on average) were 25% off, and 100% had the right sign. So rev-vdW-DF2 missed our pass mark (0.2 eV and 25%, with differences under 50% off and 85% right in sign). Trends between faces are barely tested. No measured case had a halogen, a precursor or a large ligand, or was on Mo or a compound.", "A random 75 early fragments were searched again, about three times as hard and from another seed. In rev-vdW-DF2 that found a state over 0.1 eV lower (3% of a mean formation energy) in 6 of them, by at most 0.8 eV. The larger ones among them had had about 50 to 65 starts on PET-MAD, where later ones have 112."], "first_starts_that_became_something_else_on_PET-MAD": {"CH3CH(C)CO*": 1, "CH3CHCC* + O*": 1, "cyclo[C(O)CCH(CH3)]*": 1}, "formation_energy_eV": {"reaction": "4 CH4(g) + H2O(g) → CH3CHC(C)O* + 7 H2(g)", "rev-vdW-DF2": 2.16, "r²SCAN+rVV10": 2.49, "optB88-vdW": 2.18, "RPBE": 3.92, "range": "1.76 eV, 65% of their mean size (0.33 eV without RPBE)", "signs": "agree"}, "in_rev-vdW-DF2": {"bonded": "C to 3 Mo; C to 2 Mo; O to 1 Mo; C to 1 Mo (×2); H to 1 Mo", "bonds_to_the_slab_Å": {"C1–Mo(s)": [2.08, 2.16, 2.18], "C2–Mo(s)": [2.6, 2.69], "O3–Mo(s)": [1.99], "C4–Mo(s)": [2.21], "C6–Mo(s)": [2.56], "H9–Mo(s)": [2.11]}, "own_bonds_Å": {"C1–C2": 1.45, "C2–O3": 1.36, "C2–C4": 1.45, "C4–H5": 1.09, "C4–C6": 1.5, "C6–H7": 1.1, "C6–H8": 1.1, "C6–H9": 1.16}, "bader_charge_e": -1.6, "bader_charges_e": {"C1": -0.85, "C2": 0.47, "O3": -1.08, "C4": -0.2, "H5": 0.05, "C6": -0.03, "H7": 0.04, "H8": 0.06, "H9": -0.06}, "work_function_eV": {"clean": 4.45, "with_it": 4.26}, "d_band_centre_of_the_bonded_atoms_when_clean_eV": -0.19, "largest_move_of_a_slab_atom_Å": 0.18, "wavenumbers_cm-1": "105 178 202 230 289 309 347 427 434 515 595 640 728 845 966 1014 1058 1149 1189 1314 1350 1382 1488 2339 2969 3045 3068", "poses_and_their_eV_above_it_on_the_structures_mesh": [["C to 3 Mo; C to 2 Mo; O to 1 Mo; C to 1 Mo (×2); H to 1 Mo", 0.0], ["C to 4 Mo; C to 1 Mo (×2); O to 2 Mo", 0.06], ["C to 4 Mo; C to 1 Mo (×2); O to 2 Mo", 0.1], ["C to 4 Mo; C to 1 Mo (×2); O to 2 Mo", 0.11], ["C to 4 Mo; C to 2 Mo; O to 2 Mo; C to 1 Mo", 0.12]], "structure_Å": "C1 0.00 0.00 0.35; C2 -0.86 -0.78 1.21; O3 -0.51 -2.04 1.59; C4 -2.09 -0.27 1.77; H5 -2.19 0.81 1.81; C6 -2.92 -1.14 2.66; H7 -3.60 -0.55 3.30; H8 -2.34 -1.85 3.26; H9 -3.64 -1.84 2.08; Mo(s) -1.10 -0.55 -1.46; Mo(s) 1.83 -0.03 -0.64; Mo(s) -0.12 1.91 -0.66; Mo(s) -3.17 -1.25 0.11; Mo(s) -1.01 -3.23 0.07"}, "run_times": ["a search for a fragment's poses with the learned potential PET-MAD (75 atoms): 526 s on 16 vCPUs (AMD EPYC).", "relaxations with a learned potential, and not DFT (75 atoms): 17 s on one shared H100.", "rev-vdW-DF2 relaxation of a slab, 6 runs (66 to 75 atoms): 29 to 294 s each on 16 vCPUs (AMD EPYC, Intel Xeon).", "rev-vdW-DF2 single point on a slab, with a search for lower electronic states, 4 runs (66 to 75 atoms): 16 to 901 s each on 16 vCPUs (AMD EPYC, Intel Xeon).", "r²SCAN+rVV10 single point on a slab, with a search for lower electronic states, 2 runs (66 to 75 atoms): 117 to 319 s each on 16 vCPUs (AMD EPYC).", "optB88-vdW single point on a slab, with a search for lower electronic states, 2 runs (66 to 75 atoms): 36 to 72 s each on 16 vCPUs (AMD EPYC).", "RPBE single point on a slab, with a search for lower electronic states, 2 runs (66 to 75 atoms): 34 to 78 s each on 16 vCPUs (AMD EPYC).", "rev-vdW-DF2 force constants of an adsorbate by finite differences in the DFT code, 2 runs (75 atoms): 466 to 705 s each on 16 vCPUs (AMD EPYC, Intel Xeon)."]}